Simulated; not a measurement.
{"formula": "Sc12In3Al", "space_group": "P4/mmm", "property": "relaxed structure and formation energy", "method": {"name": "r²SCAN", "program": "dft", "known_error": "On alloys and other crystals with few anions or none in our tests, it missed measured formation enthalpies by 0.05 eV per atom and volumes by 1.5% on average. Its competing phases and elements may have used any of our builds. Put on one zero, their energies agreed within 0.13 meV per atom in nine of ten, but about one magnetic run in fifty ended in another state."}, "notes": ["A learned potential took the relaxation's first steps, and DFT finished it. No distortion of lower symmetry was looked for, except any that an order of spins or orbitals brings, so the crystal may be unstable against one.", "The hull is built from a list of measured and predicted phases of these elements, in the same method. Most of those were relaxed by a learned potential and then loosely by DFT, which in a few left the potential's cell as it was.", "In our tests the cohesive energies of 22 transition metals missed by 0.4 eV per atom on average, and a compound carries its elements' errors in proportion.", "The states at the Fermi level are averaged over about 0.1 eV.", "A label such as Sc1 counts that element's sites, in the structure's order.", "The formation energy is relative to hcp Sc (ferromagnetic in r²SCAN, unlike the real metal; the moments lower that metal by about 40 meV per Sc atom), tetragonal In and fcc Al.", "Our list of phases has no other structure of this formula, so none was compared.", "r²SCAN can give a metal moments that are too large, or that the real one lacks, and can choose the wrong order."], "structure": {"cell": {"a": 4.505, "c": 18.014}, "sites": [["Sc", "1a", 0, 0, 0], ["Sc", "1b", 0, 0, 0.5], ["Sc", "2g", 0, 0, 0.2516], ["Sc", "4i", 0, 0.5, 0.126], ["Sc", "4i", 0, 0.5, 0.3785], ["In", "1c", 0.5, 0.5, 0], ["In", "2h", 0.5, 0.5, 0.2518], ["Al", "1d", 0.5, 0.5, 0.5]], "relaxed_in": "r²SCAN", "before_relaxation": {"source": "a calculated one from the Alexandria database", "space_group": "P4/mmm", "cell": {"a": 4.498, "c": 17.972}, "sites": [["Sc", "1a", 0, 0, 0], ["Sc", "1b", 0, 0, 0.5], ["Sc", "2g", 0, 0, 0.2525], ["Sc", "4i", 0, 0.5, 0.1262], ["Sc", "4i", 0, 0.5, 0.3798], ["In", "1c", 0.5, 0.5, 0], ["In", "2h", 0.5, 0.5, 0.2525], ["Al", "1d", 0.5, 0.5, 0.5]]}}, "values": {"formation_energy_eV_per_atom": -0.337, "energy_above_hull_meV_per_atom": 23, "cohesive_energy_eV_per_atom": 4.03, "band_gap_eV": 0.0, "states_at_fermi_level_per_eV_per_atom": 0.63, "unenhanced_sommerfeld_coefficient_mJ_per_K2_per_mol_of_atoms": 1.49, "density_g_per_cm3": 4.14, "volume_Å3_per_atom": 22.85, "magnetic_order": "ferromagnetic", "kind_of_order_is_decided_in_this_method": true, "net_moment_μB_per_formula_unit": 7.46, "dimensions_of_bonding": 3, "is_polar": false, "nearest_neighbours_Å": {"Sc–Al": 3.14, "Sc–Sc": 3.14, "Sc–In": 3.19}, "neighbours": {"Sc1, Sc3 and Sc4": "4 In at 3.19 to 3.20 Å and 8 Sc at 3.19 to 3.21 Å [cuboctahedron]", "Sc2": "8 Sc at 3.14 Å and 4 Al at 3.19 Å [cuboctahedron]", "Sc5": "8 Sc (2 at 3.14, 4 at 3.19 and 2 at 3.21 Å), 2 Al at 3.14 Å and 2 In at 3.21 Å [cuboctahedron]", "In1 and In2": "12 Sc at 3.19 to 3.21 Å [cuboctahedron]", "Al": "12 Sc (8 at 3.14 and 4 at 3.19 Å) [cuboctahedron]"}, "lowest_mixture_of_other_formulas": [{"formula": "Sc3In", "space_group": "P6_3/mmc", "share_of_atoms": 0.75, "formation_energy_eV_per_atom": -0.382, "structure_is_from": "the Materials Project"}, {"formula": "Sc3Al", "space_group": "P6_3/mmc", "share_of_atoms": 0.25, "formation_energy_eV_per_atom": -0.295, "structure_is_from": "the Materials Project"}], "energy_above_that_mixture_meV_per_atom": 23}, "notes_on_the_results": {"notes": ["The relaxed crystal is itself among the listed phases, one from Alexandria."]}, "run_times": {"relaxation_and_ground_state": ["The learned potential PET-MAD, first guess at the structure, which DFT may not use (16 atoms): 12 s on 4 vCPUs (AMD EPYC).", "r²SCAN single point, 19 runs (16 atoms): from 18 s (32 k-points, spin-polarised) to 93 s (98 k-points, spin-polarised, light settings) on 4 vCPUs (AMD EPYC), summing to 13 min.", "r²SCAN single point, 21 runs (spin-polarised): from 16 s (16 atoms, 98 k-points, light settings) to 72 s (32 atoms, 50 k-points, light settings) on 16 vCPUs (AMD EPYC), summing to 15 min.", "r²SCAN relaxation, 3 runs (16 atoms, spin-polarised): from 18 s (98 k-points, 4 steps) to 1.8 min (576 k-points, 4 steps) on 16 vCPUs (AMD EPYC), summing to 2.4 min.", "r²SCAN single point, 2 runs (16 atoms, 98 k-points, spin-polarised, light settings): 53 s to 12 min each on 4 vCPUs (AMD EPYC).", "r²SCAN single point with band energies (16 atoms, 576 k-points, bands at 77 k-points, spin-polarised): 49 s on 16 vCPUs (AMD EPYC).", "Together these used 6.4 vCPU-hours."]}}